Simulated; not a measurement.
{"formula": "Mg3PN", "space_group": "P4/mbm", "property": "electric field gradients and quadrupole couplings", "method": {"name": "r²SCAN", "program": "dft", "known_error": "In our tests on 74 crystals, 83 quadrupole couplings of various elements lay typically 10% from the measured ones, and within 25% four times in five, though small ones can be far off."}, "notes": ["The gradients are for atoms at rest. Vzz is the tensor's principal value of largest size. A coupling is the size of eQVzz/h, for the isotope's tabulated quadrupole moment Q (Stone, IAEA, INDC(NDS)-0833, 2021). A site's number counts its element's sites in the structure's order.", "The remaining notes are on the crystal's structure and ground state.", "The gap in r²SCAN is typically 20 to 30% too narrow, by our tests."], "values": {"sites": {"Mg1": {"Vzz_1e21_V_per_m2": -4.81, "asymmetry": 0.0, "isotope": "25Mg", "quadrupole_coupling_size_MHz": 23.1, "highest_NQR_line_MHz": 6.94}, "Mg2": {"Vzz_1e21_V_per_m2": -4.19, "asymmetry": 0.07, "isotope": "25Mg", "quadrupole_coupling_size_MHz": 20.1, "highest_NQR_line_MHz": 6.04}, "P": {"Vzz_1e21_V_per_m2": -0.61, "asymmetry": 0.04}, "N": {"Vzz_1e21_V_per_m2": -0.21, "asymmetry": 0.0, "Vzz_axis": "along c (towards a neighbouring Mg)", "isotope": "14N", "quadrupole_coupling_size_MHz": 0.102, "highest_NQR_line_MHz": 0.077}}}, "structure": {"cell": {"a": 5.858, "c": 4.184}, "sites": [["Mg", "2a", 0, 0, 0], ["Mg", "4h", 0.2059, 0.7059, 0.5], ["P", "2d", 0, 0.5, 0], ["N", "2b", 0, 0, 0.5]], "relaxed_in": "r²SCAN", "starting_structure": "a calculated one from the Open Quantum Materials Database"}, "ground_state": {"method": "r²SCAN", "program": "dft", "energy_above_hull_meV_per_atom": 0, "magnetic_order": "none"}, "notes_on_the_results": {"notes": ["By Löwdin's projections, N's p orbital along the axis of Vzz holds 1.71 electrons, and the two across it 1.70 each on average. These counts move charge from anions to cations, so they compare only between sites with like neighbours, and to about 0.03 electron. In our tests an imbalance of under 0.2 electron followed the gradient poorly."]}, "run_times": {"this_property": ["r²SCAN single point with electric field gradients (10 atoms, 300 k-points): 5 s on 4 vCPUs (AMD EPYC).", "r²SCAN single point (10 atoms, 300 k-points): 7 s on 4 vCPUs (AMD EPYC).", "Together these used 48 vCPU-seconds."]}}